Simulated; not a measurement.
{"material": "amorphous Si₅₇Y₂₇Al₁₆ oxide", "nominal_atomic_percent": {"Al": 5.75, "O": 64.09, "Si": 20.47, "Y": 9.69}, "how_its_cells_were_made": "The learned potential PET-MAD-S 1.6 cooled 6 melts of about 103 atoms (starting temperature 4000 to 4200 K) at 87 to 91 K/ps, with its pressure corrected to DFT's, to 45% of their starting temperature, and then to 300 K in a few ps. VASP, in r²SCAN+rVV10 without spin, then relaxed each glass's atoms and volume at 0 K. Springs kept the hot anions from pairing. So fast a quench leaves more disorder than a real glass has, and the composition may really crystallise or unmix.", "cell": "Number 6 of 6. One cell's values scatter about the glass's.", "atoms_in_the_cell": {"Al": 6, "O": 66, "Si": 21, "Y": 10}, "structure": {"method": "A learned potential's quench, last relaxed in r²SCAN+rVV10 by our DFT code.", "cubic_cell_side_angstrom": 11.062, "positions_angstrom": {"Al": [[6.17, 5.81, 10.25], [2.0, 7.49, 1.3], [4.09, 9.42, 1.06], [8.17, 0.16, 6.55], [6.98, 8.58, 7.62], [1.39, 8.35, 5.64]], "O": [[9.62, 6.93, 4.41], [1.06, 9.27, 4.17], [9.04, 8.42, 0.31], [5.04, 6.33, 3.15], [7.95, 10.43, 2.69], [7.34, 6.13, 8.75], [1.18, 10.93, 10.96], [2.76, 1.21, 9.33], [0.9, 3.92, 2.32], [0.19, 4.28, 10.82], [10.39, 10.45, 1.73], [2.17, 2.57, 0.54], [8.89, 5.38, 0.19], [4.0, 4.08, 2.14], [8.74, 3.98, 8.95], [3.02, 4.71, 4.35], [2.47, 6.32, 2.5], [10.26, 4.05, 4.63], [4.57, 2.25, 10.75], [6.05, 0.19, 4.38], [7.61, 1.97, 3.02], [0.2, 7.29, 1.77], [1.2, 2.29, 4.85], [3.0, 8.54, 6.19], [5.13, 1.4, 6.85], [6.65, 4.15, 10.72], [10.16, 8.82, 9.16], [6.48, 1.0, 0.65], [8.91, 10.92, 10.22], [3.59, 5.73, 6.71], [10.28, 5.95, 8.72], [1.29, 4.38, 6.38], [6.34, 3.38, 5.51], [3.72, 7.87, 0.38], [6.99, 4.71, 2.53], [8.71, 2.57, 10.95], [5.39, 7.84, 7.36], [9.55, 10.78, 7.52], [4.23, 10.13, 7.83], [5.97, 0.59, 9.17], [3.37, 10.65, 4.13], [7.68, 1.75, 7.2], [2.67, 3.82, 9.31], [7.49, 8.88, 9.23], [4.31, 10.61, 10.92], [1.81, 6.72, 10.66], [5.09, 9.88, 2.36], [4.54, 6.06, 9.65], [1.45, 6.61, 5.18], [8.89, 5.5, 6.65], [0.96, 10.53, 8.37], [2.47, 9.17, 1.97], [6.14, 6.55, 0.74], [5.94, 3.73, 7.98], [8.61, 0.44, 4.95], [10.91, 1.84, 1.17], [7.54, 7.39, 2.76], [6.72, 10.31, 7.05], [8.14, 8.05, 6.44], [7.13, 5.98, 5.08], [0.27, 1.83, 9.4], [0.09, 8.7, 6.71], [10.54, 2.8, 7.05], [3.09, 8.02, 8.77], [4.48, 1.49, 2.75], [1.59, 0.42, 2.54]], "Si": [[0.52, 0.33, 1.29], [2.41, 5.4, 5.74], [3.9, 8.58, 7.49], [3.07, 2.57, 10.19], [1.29, 0.57, 9.48], [8.81, 9.3, 10.03], [3.73, 5.43, 2.97], [8.8, 5.49, 8.26], [7.53, 0.48, 3.77], [8.27, 4.07, 10.6], [5.43, 0.09, 7.72], [0.7, 3.26, 0.86], [3.34, 7.06, 10.05], [10.73, 9.67, 7.87], [0.2, 3.24, 5.66], [6.25, 2.6, 6.92], [6.49, 6.3, 2.28], [4.78, 0.01, 3.38], [2.1, 10.09, 3.3], [8.48, 6.75, 5.56], [5.32, 0.75, 10.64]], "Y": [[5.85, 2.98, 1.59], [10.5, 6.71, 10.76], [9.24, 8.59, 2.53], [0.66, 4.03, 8.63], [9.23, 1.7, 8.85], [0.29, 5.78, 3.44], [7.99, 3.97, 4.32], [8.65, 0.79, 1.13], [5.7, 5.54, 6.85], [2.54, 2.54, 3.21]]}}, "density": {"method": "The volume that VASP's r²SCAN+rVV10 gave after the learned potential's quench.", "known_error": "It was 4% from the measured density (root mean square) in 45 oxide glasses and dense films.", "g_per_cm3": 3.31}, "thermal_conductivity": {"method": "Calculated by the harmonic theory of Allen and Feldman, in r²SCAN+rVV10 without spin, by our plane-wave PAW DFT code. That relaxed the cell's atoms again at its volume, to 0.003 eV/Å, and found its force constants by perturbation theory, at 500 eV and Γ. They were interpolated to 4×4×4 wavevectors, with the long-ranged forces of the Born charges. A mode's diffusivity sums its couplings to the others by the heat flux, and we gave that sum's delta function a Gaussian's standard deviation of 1.3 meV, which is four spacings of the lower half of the modes. The modes have Bose–Einstein statistics, and the structure is frozen at every temperature. Anharmonicity, the long free paths of sound waves, any electrons' heat and a film's interfaces are left out.", "known_error": "It usually reads low, and it failed its check on films. For about 55 bulk oxide glasses at room temperature, it gave a median 0.8 of the measured value, and 0.65 to 1.1 for eight in ten. About a quarter of those were measured as diffusivities, which we multiplied by our own heat capacities. For 19 oxide and nitride films the median was 0.8 too, but that range was 0.5 to 1.6, and it predicted the changes between one laboratory's films no better than assuming none. In–Zn and In–Ga–Zn oxides read 0.45 to 0.75, and no oxide of Hf or Zr could be checked. Other temperatures are nearly unchecked, and the cold values can be much lower still, as Si₃N₄'s was at 100 K.", "at_300_k_w_per_m_k": 0.72, "along_x_y_and_z_at_300_k_w_per_m_k": [0.727, 0.716, 0.718], "by_temperature_w_per_m_k": {"100 K": 0.365, "150 K": 0.504, "200 K": 0.6, "250 K": 0.669, "300 K": 0.72, "400 K": 0.79, "500 K": 0.833, "600 K": 0.861}}, "dielectric_response": {"method": "Perturbation theory in r²SCAN+rVV10 by our DFT code, on a shifted 2×2×2 mesh, with the ions' part from the harmonic modes at Γ. One soft mode can dominate that part in a cell.", "known_error": "These weren't themselves checked against measurements. In 356 oxide cells both constants were a median 2% above those of a method in VASP, whose static constant erred by about 25% against measured oxides. That one was 1.6 to 1.8 times too high for five of nine films with much La or Zr, and only 0.4 to 0.6 of the four highest measured constants, those of Nb₂O₅, SrTa₂O₆, LaLuO₃ and a bismuth borate.", "electronic_dielectric_constant": 2.74, "static_dielectric_constant": 6.98, "mean_born_charges_e": {"Al": 2.79, "O": -1.81, "Si": 3.18, "Y": 3.59}}, "run_times": ["r²SCAN+rVV10 relaxation, perturbation theory with a field and Allen–Feldman sums in our DFT code (103 atoms): 443 s on 16 vCPUs (AMD EPYC)."]}